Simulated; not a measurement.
{"formula": "PaSbSe4", "space_group": "C2/m", "property": "refractive index and optical absorption", "method": {"name": "r²SCAN+rVV10 by independent particles, moved to HSE06's gap, without excitons, local fields, phonons or spin–orbit coupling", "program": "dft", "known_error": "In our tests on 54 crystals with direct gaps over 1.2 eV, it missed the refractive index measured below the gap by 3% on average, while Abbe numbers were about a quarter too high, and absorption near the edge was often only half the measured."}, "notes": ["Local fields would lower the index and the absorption most for light polarised perpendicular to its layers. In our tests on four layered semiconductors, that index less the one within the layers was 0.2 to 0.6 too high, so a large birefringence may be half the real one, and a small one many times too small or of the wrong sign. If p, d or f levels of Pa and Sb form a band edge, spin–orbit coupling mixes them, which can brighten a weak or forbidden transition, though not one that parity forbids, and can shrink the spread between polarisations. r²SCAN+rVV10 misplaces the f levels of Pa, so the transitions from or to them are unreliable.", "The onsets share the error of HSE06's gap. In our three tests on gaps that end in an empty f level, HSE06 without spin–orbit coupling lay 0 to 1.1 eV above the measured optical gap.", "Coordinates of k are in the reciprocal axes of the conventional cell.", "The remaining notes are on the crystal's structure and ground state.", "Few compounds of Pa have been made, so a missing competing phase is likelier than usual.", "Without spin–orbit coupling, a narrow gap in r²SCAN+rVV10 of a compound of Sb, Te, Hg or Tl can be too wide as well as too narrow.", "With spin–orbit coupling a gap in r²SCAN+rVV10 is usually too narrow, so it needn't be nearer the real one than the gap without."], "caution": "Some of these results are doubtful; see the notes after them.", "structure": {"cell": {"a": 14.096, "b": 4.125, "c": 7.1, "beta": 120.16}, "sites": [["Pa", "2a", 0, 0, 0], ["Sb", "2d", 0, 0.5, 0.5], ["Se", "4i", 0.1255, 0, 0.805], ["Se", "4i", 0.3747, 0, 0.7155]], "relaxed_in": "r²SCAN+rVV10", "starting_structure": "a calculated one from the Alexandria database"}, "values": {"refractive_index_at_long_wavelengths": 3.06, "electronic_permittivity": 9.34, "refractive_index_at_589_nm": 3.63, "refractive_index_at_589_nm_by_polarisation": {"nearly perpendicular to the bc plane": 2.94, "along b": 3.84, "at 5° from c": 4.01}, "birefringence_at_long_wavelengths": 0.655, "birefringence_at_589_nm": 1.067, "abbe_number": null, "onset_of_direct_absorption_at_1_per_μm_eV": 2.11, "onset_above_band_gap_eV": 0.59, "onset_of_direct_absorption_at_10_per_μm_eV": 2.55, "direct_absorption_at_589_nm_per_μm": 0.91, "efficiency_of_an_ideal_solar_cell_0.5_μm_thick_by_direct_absorption_percent": 14.2}, "ground_state": {"method": "r²SCAN+rVV10", "program": "dft", "energy_above_hull_meV_per_atom": 19, "magnetic_order": "none"}, "notes_on_the_results": {"notes": ["Every transition is moved up by 0.80 eV, which makes the least direct gap 1.86 eV, as in HSE06. The band gap in HSE06 is 1.52 eV, and without phonons nothing is absorbed between the two.", "The transition across r²SCAN+rVV10's least direct gap, at the zone-boundary point k = (0, 0, 0.5), is forbidden or nearly so: its Kane energy 2|p|²/m is under 0.01 eV. The first transition at that point whose mean Kane energy is 1 eV or more lies 0.69 eV higher.", "Some polarisation reaches 1 per μm at 2.08 eV, and at 2.26 eV all of them do, a spread of 0.18 eV. The first polarisation lies at 18° from c and the last at 18° from a, 85° apart.", "Up to 9 eV, the mean ε₂, smoothed by 0.1 eV, has a peak of 16 at 3.7 eV.", "Light of 589 nm lies above the direct gap, so the index there is the real part of a complex one, which we haven't tested and which can change fast with the wavelength. The mean index rises by 0.5472 from 656 to 486 nm, for an Abbe number of 4.8, which doesn't count, since the crystal absorbs at or near those wavelengths.", "Sunlight (AM1.5G) offers 28.2 mA/cm² above the band gap of 1.52 eV, of which a film 500 nm thick on a mirror, with no reflection at its front, absorbs 12.8 by direct transitions. With only the radiative loss of a perfect absorber with that gap, a film's efficiency would be 14.2%. With so indirect a gap a real film also absorbs with a phonon's help, as silicon does, and could be far more efficient.", "Spin–orbit coupling, which is left out, narrows the least direct gap by 0.22 eV, and may move the onsets by as much. The absorption at 589 nm could then be much stronger."]}, "run_times": {"this_property": ["HSE06 single point with band energies (6 atoms, 108 k-points, bands at 8 k-points): 2.6 min on 16 vCPUs (AMD EPYC).", "r²SCAN+rVV10 single point with independent-particle optics (6 atoms, 200 k-points, 100-point k-mesh for the optics, 90 bands, k·p interpolation between the k-points): 70 s on 4 vCPUs (Intel Xeon).", "r²SCAN+rVV10 single point with independent-particle optics (6 atoms, 200 k-points, 1 k-point for the optics, 23 empty bands): 49 s on 4 vCPUs (Intel Xeon).", "Together these used 49 vCPU-minutes."]}}